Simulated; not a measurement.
{"formula": "Rb3LiPa2S6", "space_group": "C2/m", "property": "orbital make-up of the electronic states", "method": {"name": "r²SCAN+rVV10, with Löwdin's projections of the states", "program": "our DFT code", "known_error": "In our tests on 61 crystals, our DFT code and VASP agreed within 0.05 eV on a centre and 1 point on a share nine times in ten, but another choice of orbitals often changes a share by 10 to 60% of itself, and typically moves a centre by 0.1 eV, or by 0.3 for an early metal's d and 0.7 for a metal's p."}, "notes": ["Our DFT code projects the states on free atoms' orbitals, made orthogonal by Löwdin's method, and our own script averages over energy, so counts and shares are approximate.", "A shell's centre is the mean energy of the middle 80% of its filled states, over all its element's atoms, and its marks are the means around their 10% and 90% points. Its count includes its share of the bonds, so a formally empty shell has one too.", "Energies are from the valence-band top, and states are counted down to −12 eV, or −17 for Rb 4p, Pa 6d and S 3p. A shell may have gaps between its marks, so its centre is a mean and needn't be a level. Weight in a distant band can pull a mark far out, and the centre too.", "In reality the 5f states of Pa are much changed by spin–orbit coupling and by correlation, which are left out, so their figures are only a rough guide.", "The shares of the highest filled and the lowest empty state are means over any states that are degenerate with them. Those within 0.3 eV can differ, since a flatter band nearby can outweigh that state.", "The rest of the states lies in shells that aren't named, such as most elements' outer s, or in no orbital, as between the atoms. Most metals' empty p shells aren't projected on, so their neighbours' counts and shares take in part of that weight.", "The d shell of Pa is wide enough to take in part of the neighbours' states, so its weight in the filled states can be too high.", "These states are calculated without spin–orbit coupling, which would split Rb 4p.", "The remaining notes are on the crystal's structure and ground state.", "Few compounds of Pa have been made, so a missing competing phase is likelier than usual.", "A partly filled 5f shell has several states in r²SCAN, and a calculation can end in one that is up to 0.1 eV per atom above the lowest, with another gap and another ranking of the magnetic orders.", "r²SCAN puts the filled 5f levels of protactinium too high and the empty ones too low, so the real gap may be much wider than r²SCAN's.", "With spin–orbit coupling a gap in r²SCAN+rVV10 is usually too narrow, so it needn't be nearer the real one than the gap without.", "r²SCAN+rVV10 can choose the wrong magnetic order, or give one to a crystal that really has none."], "caution": "The crystal's structure or ground state is in some doubt; see the notes after the results.", "structure": {"cell": {"a": 7.109, "b": 12.33, "c": 7.926, "beta": 107.16}, "sites": [["Rb", "2a", 0, 0, 0], ["Rb", "4g", 0, 0.3417, 0], ["Li", "2d", 0, 0.5, 0.5], ["Pa", "4h", 0, 0.1672, 0.5], ["S", "4i", 0.2188, 0, 0.6909], ["S", "8j", 0.2393, 0.3258, 0.6967]], "relaxed_in": "r²SCAN+rVV10", "starting_structure": "a calculated one from the Alexandria database"}, "values": {"filled_shells": {"Rb 4p": {"electrons_per_atom": 6.0, "centre_eV": -12.15, "lower_mark_eV": -12.8, "upper_mark_eV": -11.9}, "Pa 6d": {"electrons_per_atom": 2.4, "centre_eV": null, "lower_mark_eV": null, "upper_mark_eV": -3.2}, "Pa 5f": {"electrons_per_atom": 1.8, "centre_eV": -1.24, "lower_mark_eV": -3.3, "upper_mark_eV": 0.0}, "S 3p": {"electrons_per_atom": 4.8, "centre_eV": -3.35, "lower_mark_eV": -4.4, "upper_mark_eV": -2.5}}, "shares_within_0.3_eV_of_the_valence_band_top_percent": {"Pa 5f": 98, "S 3p": 1, "Pa 6d": 1, "the rest": 1}, "shares_within_0.3_eV_of_the_conduction_band_bottom_percent": {"Pa 5f": 70, "Pa 6d": 18, "S 3p": 4, "the rest": 8}, "shares_of_the_highest_filled_state_percent": {"Pa 5f": 98, "S 3p": 1, "Pa 6d": 1}, "shares_of_the_lowest_empty_state_percent": {"Pa 6d": 46, "Pa 5f": 32, "S 3p": 5, "the rest": 17}}, "ground_state": {"method": "r²SCAN+rVV10", "program": "our DFT code", "energy_above_hull_meV_per_atom": 15, "magnetic_order": "antiferromagnetic"}, "notes_on_the_results": {"notes": ["Part of Pa 6d lies far down, among the s bands, which pull its lower mark down to −13.3 eV, and can pull its centre too, which comes out at −5.44 eV, so neither is given as a value.", "The highest energy at which Rb 4p holds most of the states is −11.54 eV, and the next band begins 6.60 eV above that.", "The remaining notes are on the crystal's structure and ground state.", "The ground state's moments on protactinium are the spins alone, without the orbital moments that spin–orbit coupling brings. The real moments on protactinium, and their order, may be quite different, or they may vanish."]}, "run_times": {"this_property": ["Our DFT code, r²SCAN+rVV10 single point with density of states (12 atoms, 100 k-points, 800-point k-mesh for the density of states, spin-polarised): 4.5 min on 16 vCPUs (Intel Xeon)."]}}